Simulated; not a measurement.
{"series": "Wet etching of Si(CH₂SiH₃)F₂–CH₂SiH₃, with 3 further water molecules", "what_changes": "the etchant", "about": "These values are gathered from the members' own records, and the series may have further members that aren't given here. A pair of members is compared in the methods that have both. The methods disagree on it if two put it in opposite orders, each by more than any stated margin, and it's otherwise too close to tell if one is within that margin. Signs are counted likewise. A percentage is null where the mean size is within the margin. Agreement between methods doesn't show that they're right.", "quantities": [{"quantity": "the free-energy barrier at 25 °C, in kJ/mol, as the largest rise from the separate reactants, their complex or an intermediate", "methods_and_checks": ["Each cluster is a free molecule, whose name gives the bond that breaks after a dash, or as atoms 1 and 2 of its SMILES, and one step's rate isn't a film's etch rate. The functionals' values are def2-TZVPD single points by PySCF 2.15.1, in SMD water unless another continuum is named, on B3LYP-D4's structures, which a learned potential proposed, and with B3LYP-D4's vibrations. Any CCSD(T) is Psi4 1.11's DLPNO, with MP2's correction to the basis limit and ωB97M-V's solvation. The separate reactants are the cluster alone, and the etchant with its waters, each at 1 mol/L but for water, which is pure. Every method's barrier is along the path whose top is the lowest found by ωB97M-V, though it may start from a minimum beside that path, and every method's highest free energy is on that same path, which needn't be the lowest by the other methods. These calculations missed their check against measurements. ωB97M-V's barriers are 13 kJ/mol (17%) off on average for molecules in water, and order 49 of 53 clearly different pairs rightly, but its differences are about as far off as the measured ones are large. Against films' etch rates it's 27 kJ/mol (30%) off for Si, Ge and their compounds, and 44 (54%) too low for metals' oxides. It orders only 24 of 35 clear pairs of films rightly, and wrongly makes nitride faster than silica in dilute HF, and Ge slower than Si in H₂O₂.", {"for": ["OH⁻", "H₃O⁺ (hydrolysis)"], "about": "Water's own path also runs in such a bath, so a barrier above water's doesn't mean that this etchant slows the step."}, {"for": ["H₃O⁺ (hydrolysis)"], "about": "H₃O⁺ has to stay beside the bond, and one of its own few waters attacks, so its barrier is probably higher than in a bath. "}], "members": [{"member": "water", "note": "Direct.", "ωB97M-V": 170.2, "PBE0-D3(BJ)": 164.7, "r²SCAN-D4": 152.3, "LC-ωPBE-D3(BJ)": 169.8, "ωB97M-V in C-PCM": 176.1}, {"member": "OH⁻", "note": "Associative.", "ωB97M-V": 121.2, "PBE0-D3(BJ)": 114.4, "r²SCAN-D4": 113.5, "LC-ωPBE-D3(BJ)": 130.3, "ωB97M-V in C-PCM": 118.6}, {"member": "H₃O⁺ (hydrolysis)", "note": "Direct.", "PBE0-D3(BJ)": 198.7, "r²SCAN-D4": 192.4, "LC-ωPBE-D3(BJ)": 200.1, "ωB97M-V in C-PCM": 190.8}, {"member": "HF", "note": "Associative.", "ωB97M-V": 156.7, "PBE0-D3(BJ)": 155.9, "r²SCAN-D4": 142.4, "LC-ωPBE-D3(BJ)": 158.2, "ωB97M-V in C-PCM": 163.8}, {"member": "F⁻", "note": "Associative. Its record lists a doubt.", "ωB97M-V": 158.7, "PBE0-D3(BJ)": 166.3, "r²SCAN-D4": 146.2, "LC-ωPBE-D3(BJ)": 174.8, "ωB97M-V in C-PCM": 151.0}, {"member": "HF₂⁻", "note": "Associative.", "ωB97M-V": 147.1, "PBE0-D3(BJ)": 151.7, "r²SCAN-D4": 132.6, "LC-ωPBE-D3(BJ)": 155.7, "ωB97M-V in C-PCM": 152.4}]}, {"quantity": "the path's highest free energy above the separate reactants at 25 °C, in kJ/mol", "methods_and_checks": ["Each cluster is a free molecule, whose name gives the bond that breaks after a dash, or as atoms 1 and 2 of its SMILES, and one step's rate isn't a film's etch rate. The functionals' values are def2-TZVPD single points by PySCF 2.15.1, in SMD water unless another continuum is named, on B3LYP-D4's structures, which a learned potential proposed, and with B3LYP-D4's vibrations. Any CCSD(T) is Psi4 1.11's DLPNO, with MP2's correction to the basis limit and ωB97M-V's solvation. The separate reactants are the cluster alone, and the etchant with its waters, each at 1 mol/L but for water, which is pure. Every method's barrier is along the path whose top is the lowest found by ωB97M-V, though it may start from a minimum beside that path, and every method's highest free energy is on that same path, which needn't be the lowest by the other methods. These calculations missed their check against measurements. ωB97M-V's barriers are 13 kJ/mol (17%) off on average for molecules in water, and order 49 of 53 clearly different pairs rightly, but its differences are about as far off as the measured ones are large. Against films' etch rates it's 27 kJ/mol (30%) off for Si, Ge and their compounds, and 44 (54%) too low for metals' oxides. It orders only 24 of 35 clear pairs of films rightly, and wrongly makes nitride faster than silica in dilute HF, and Ge slower than Si in H₂O₂.", {"for": ["OH⁻", "H₃O⁺ (hydrolysis)"], "about": "Water's own path also runs in such a bath, so a barrier above water's doesn't mean that this etchant slows the step."}, {"for": ["H₃O⁺ (hydrolysis)"], "about": "H₃O⁺ has to stay beside the bond, and one of its own few waters attacks, so its barrier is probably higher than in a bath. "}], "members": [{"member": "water", "ωB97M-V": 170.2, "PBE0-D3(BJ)": 164.7, "r²SCAN-D4": 152.3, "LC-ωPBE-D3(BJ)": 169.8, "ωB97M-V in C-PCM": 176.1}, {"member": "OH⁻", "ωB97M-V": 95.4, "PBE0-D3(BJ)": 99.8, "r²SCAN-D4": 93.6, "LC-ωPBE-D3(BJ)": 111.7, "ωB97M-V in C-PCM": 88.2}, {"member": "H₃O⁺ (hydrolysis)", "PBE0-D3(BJ)": 198.7, "r²SCAN-D4": 192.4, "LC-ωPBE-D3(BJ)": 200.1, "ωB97M-V in C-PCM": 190.8}, {"member": "HF", "ωB97M-V": 156.7, "PBE0-D3(BJ)": 155.9, "r²SCAN-D4": 142.4, "LC-ωPBE-D3(BJ)": 158.2, "ωB97M-V in C-PCM": 163.8}, {"member": "F⁻", "ωB97M-V": 158.7, "PBE0-D3(BJ)": 166.3, "r²SCAN-D4": 146.2, "LC-ωPBE-D3(BJ)": 174.8, "ωB97M-V in C-PCM": 151.0}, {"member": "HF₂⁻", "ωB97M-V": 147.1, "PBE0-D3(BJ)": 151.7, "r²SCAN-D4": 132.6, "LC-ωPBE-D3(BJ)": 155.7, "ωB97M-V in C-PCM": 152.4}]}, {"quantity": "the free energy of the whole reaction with the neutral reagent, between separate molecules with no explicit water at 25 °C, in kJ/mol", "methods_and_checks": ["Each cluster is a free molecule, whose name gives the bond that breaks after a dash, or as atoms 1 and 2 of its SMILES, and one step's rate isn't a film's etch rate. The functionals' values are def2-TZVPD single points by PySCF 2.15.1, in SMD water unless another continuum is named, on B3LYP-D4's structures, which a learned potential proposed, and with B3LYP-D4's vibrations. Any CCSD(T) is Psi4 1.11's DLPNO, with MP2's correction to the basis limit and ωB97M-V's solvation. The separate reactants are the cluster alone, and the etchant with its waters, each at 1 mol/L but for water, which is pure.", "Against eight measured equilibria, ωB97M-V's net reactions are 28 kJ/mol (109%) too favourable for the four in which HF replaces a borate's OH, and 6 (47%) off on average for the rest.", {"for": ["HF"], "about": "Against the NBS tables (Wagman et al., J. Phys. Chem. Ref. Data 11, Suppl. 2, 1982), ωB97M-V in SMD hydrates a lone HF 14 kJ/mol (43%) too weakly, and a water 4 kJ/mol (16%) too strongly, which by itself makes the side with HF too high."}], "members": [{"member": "water", "ωB97M-V": -94.1, "PBE0-D3(BJ)": -87.2, "r²SCAN-D4": -97.6, "LC-ωPBE-D3(BJ)": -86.7, "CCSD(T)": -93.6, "ωB97M-V in C-PCM": -100.7}, {"member": "HF", "ωB97M-V": -121.1, "PBE0-D3(BJ)": -113.4, "r²SCAN-D4": -127.4, "LC-ωPBE-D3(BJ)": -112.1, "CCSD(T)": -122.4, "ωB97M-V in C-PCM": -124.7}], "agreement": {"margin": 4.0, "all methods": {"on_each_member's_sign": {"agree": 2, "disagree": 0}, "on_each_pair's_order": {"agree": 1, "disagree": 0}}, "PBE0-D3(BJ) against ωB97M-V": {"on_each_member's_sign": {"agree": 2, "disagree": 0}, "on_each_pair's_order": {"agree": 1, "disagree": 0}, "mean_difference": 7.3, "mean_absolute_difference_as_percent_of_the_mean_size": 6.8, "mean_absolute_difference_in_changes_between_members_as_percent_of_their_mean_size": 3.0}, "r²SCAN-D4 against ωB97M-V": {"on_each_member's_sign": {"agree": 2, "disagree": 0}, "on_each_pair's_order": {"agree": 1, "disagree": 0}, "mean_difference": -4.9, "mean_absolute_difference_as_percent_of_the_mean_size": 4.6, "mean_absolute_difference_in_changes_between_members_as_percent_of_their_mean_size": 10.4}, "LC-ωPBE-D3(BJ) against ωB97M-V": {"on_each_member's_sign": {"agree": 2, "disagree": 0}, "on_each_pair's_order": {"agree": 1, "disagree": 0}, "mean_difference": 8.2, "mean_absolute_difference_as_percent_of_the_mean_size": 7.6, "mean_absolute_difference_in_changes_between_members_as_percent_of_their_mean_size": 5.9}, "CCSD(T) against ωB97M-V": {"on_each_member's_sign": {"agree": 2, "disagree": 0}, "on_each_pair's_order": {"agree": 1, "disagree": 0}, "mean_difference": -0.4, "mean_absolute_difference_as_percent_of_the_mean_size": 0.8, "mean_absolute_difference_in_changes_between_members_as_percent_of_their_mean_size": 6.7}, "ωB97M-V in C-PCM against ωB97M-V": {"on_each_member's_sign": {"agree": 2, "disagree": 0}, "on_each_pair's_order": {"agree": 1, "disagree": 0}, "mean_difference": -5.1, "mean_absolute_difference_as_percent_of_the_mean_size": 4.7, "mean_absolute_difference_in_changes_between_members_as_percent_of_their_mean_size": 11.1}}}]}